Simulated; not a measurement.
{"formula": "Rb4CuGe2O7", "space_group": "P-1", "property": "magnetic ordering temperature, exchange couplings and magnons", "method": {"name": "r²SCAN+U (U = 3 eV on Cu) fit to collinear orders' energies, with a classical Monte Carlo", "program": "The DFT code and UppASD 6.0.2", "known_error": "Our tests had too few crystals with such spins to give its error."}, "notes": ["The couplings are from the energies of collinear orders, with the relaxed crystal held. 14 runs were made, in cells of up to 28 atoms. The k-meshes have 18 to 27 points.", "They are fitted to E = −Σ J e·e over pairs of unit vectors, so a positive J favours parallel spins. There are 7 couplings, out to 8.9 Å, which take in those of longer bonds. They have as many terms as there are energies, so nothing tests the fit.", "The magnons are from linear spin-wave theory without anisotropy.", "Without a U, this fit gave KCuF₃ five times its measured temperature, so with spins on Cu its temperatures may be far too high.", "The Curie–Weiss temperature is much rougher than an ordering temperature, and can have the wrong sign where couplings compete.", "A coupling's neighbours are the number of such pairs that an atom of its first site has, on average.", "With the same couplings, quantum spins S would have mean-field and Curie–Weiss temperatures (S + 1)/S times as large as these classical ones.", "With a U the couplings and magnons may still be too strong. Classical spins order too low, which can hide that in the temperature.", "The remaining notes are on the crystal's structure and ground state.", "In our tests on ten oxides and oxychlorides of divalent Cu, the gap in r²SCAN with a U missed measured ones by 0.4 eV on average, and was from 1.0 too narrow to 0.4 too wide.", "r²SCAN+U can choose the wrong magnetic order, or give one to a crystal that really has none."], "caution": "Some of these results are doubtful; see the notes after them.", "structure": {"cell": {"a": 6.35, "b": 7.26, "c": 7.279, "alpha": 114.88, "beta": 107.02, "gamma": 99.11}, "sites": [["Rb", "2i", 0.1888, 0.7772, 0.4207], ["Rb", "2i", 0.4452, 0.7252, 0.9536], ["Cu", "1a", 0, 0, 0], ["Ge", "2i", 0.271, 0.2697, 0.4236], ["O", "1h", 0.5, 0.5, 0.5], ["O", "2i", -0.0031, 0.7405, 0.7505], ["O", "2i", 0.2864, 0.2612, 0.6589], ["O", "2i", 0.3025, 0.0456, 0.2181]], "relaxed_in": "r²SCAN+U (U = 3 eV on Cu)", "starting_structure": "a calculated one from the Open Quantum Materials Database"}, "values": {"neel_temperature_K": 0.55, "mean_field_temperature_K": 2.2, "curie_weiss_temperature_K": -2.3, "model_keeps_the_order": true, "magnon_bandwidth_meV": 1.2, "fastest_magnon_speed_km_per_s": 1.3, "slowest_magnon_speed_km_per_s": 0.06, "mean_spins_with_what_they_induce_μB": {"Cu": 1.0}, "chief_couplings": [{"pair": "Cu–Cu", "distance_Å": 6.35, "neighbours": 2, "spins": "parallel", "J_meV": -0.01}, {"pair": "Cu–Cu", "distance_Å": 7.26, "neighbours": 2, "spins": "parallel", "J_meV": 0.0}, {"pair": "Cu–Cu", "distance_Å": 7.28, "neighbours": 2, "spins": "opposed", "J_meV": -0.01}, {"pair": "Cu–Cu", "distance_Å": 7.74, "neighbours": 2, "spins": "opposed", "J_meV": -0.02}, {"pair": "Cu–Cu", "distance_Å": 7.82, "neighbours": 2, "spins": "opposed", "J_meV": -0.27}, {"pair": "Cu–Cu", "distance_Å": 8.14, "neighbours": 2, "spins": "opposed", "J_meV": 0.0}, {"pair": "Cu–Cu", "distance_Å": 8.86, "neighbours": 2, "spins": "parallel", "J_meV": 0.0}]}, "ground_state": {"method": "r²SCAN+U", "program": "dft", "energy_above_hull_meV_per_atom": 17, "magnetic_order": "antiferromagnetic"}, "notes_on_the_results": {"notes": ["All of one atom's couplings add up to: Cu +0.56 meV. In such a sum each counts as positive where it favours this order. In the model, parallel spins lie 0.58 meV per spin above this order, with the structure held.", "In the model this order is stable against every small turn, so no spiral, canting or other order lies lower.", "In one direction its order has next to no stiffness, since its layers or chains are hardly coupled or since couplings cancel, and a lone layer or chain of such spins never quite orders. So the Monte Carlo's figure is only an estimate: the temperature at which the order spreads across the finite sample that was simulated, or across one of its layers. Whether and where the real crystal orders would depend on its anisotropy and on quantum fluctuations, which are left out."]}, "run_times": {"this_property": ["r²SCAN+U single point, 14 runs (28 atoms, spin-polarised): from 13 s (18 k-points) to 31 s (3×3×3 k-mesh) on 16 vCPUs (Intel Xeon), summing to 4.9 min.", "UppASD, classical Heisenberg Monte Carlo temperature scan with the model's ground state and spin waves (2 spins and 14 couplings per cell, supercells of some thousands of spins): 17 s on 16 vCPUs (AMD EPYC).", "Together these used 82 vCPU-minutes."]}}